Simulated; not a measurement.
{"formula": "Sc2CrF8", "space_group": "C2/m", "property": "magnetic ground state among collinear orders", "method": {"name": "r²SCAN+U (U = 1 eV on Cr)", "program": "our DFT code", "known_error": "On oxides and halides with a U in our tests, it told rightly whether a magnet has a net moment or is an antiferromagnet in 158 of 184, missed measured ordered moments by 0.3 μB on average, and gave an order to 10 of 11 that really have none. Its competing phases and elements may have used any of our builds. Put on one zero, their energies agreed within 0.13 meV per atom in nine of ten, but about one magnetic run in fifty ended in another state."}, "notes": ["The moments are spins alone, and a site's is that within a sphere whose radius is about 0.4 of its atom's shortest bond.", "In our tests on five chlorides and bromides, the gap in r²SCAN with a U was up to 1.5 eV too narrow. We have tested no fluoride, whose gap may be several eV too narrow."], "caution": "Some of these results are doubtful; see the notes after them.", "values": {"magnetic_order": "ferromagnetic", "kind_of_order_is_decided_in_this_method": false, "net_moment_μB_per_formula_unit": 4.0, "magnetisation_T": 0.33, "site_moments_μB": {"Cr": 3.08}, "list_of_orders": [{"order": "spins opposed in all of the Cr–Cr pairs at 5.17 Å and half at 5.37 Å", "energy_meV_per_magnetic_atom": -0.1}, {"order": "spins opposed in none of the Cr–Cr pairs at 5.17 Å and half at 5.37 Å", "energy_meV_per_magnetic_atom": -0.1}, {"order": "spins opposed in all of the Cr–Cr pairs at 5.17 Å and all at 5.37 Å", "energy_meV_per_magnetic_atom": -0.1}, {"order": "parallel spins", "energy_meV_per_magnetic_atom": 0}]}, "structure": {"cell": {"a": 8.572, "b": 6.481, "c": 5.165, "beta": 102.71}, "sites": [["Sc", "4i", 0.3191, 0, 0.5637], ["Cr", "2a", 0, 0, 0], ["F", "4i", 0.1684, 0, 0.8057], ["F", "4i", 0.4399, 0, 0.2612], ["F", "8j", 0.1478, 0.1926, 0.3108]], "relaxed_in": "r²SCAN+U (U = 1 eV on Cr)", "starting_structure": "a calculated one from the Alexandria database"}, "ground_state": {"method": "r²SCAN+U", "program": "our DFT code", "energy_above_hull_meV_per_atom": 37}, "repeats": [{"of": "relaxation and ground state", "report": ["VASP relaxed Sc₂CrF₈ again in r²SCAN+U, from our DFT code's structure and magnetic order, with VASP's own PAW files. Our DFT code's values are in brackets.", "It has space group C2/m, with a = 8.571 Å (8.572 Å), b = 6.481 Å (6.481 Å), c = 5.157 Å (5.165 Å), β = 102.78° (102.71°), and no atom shifted by more than 0.010 Å within the cell.", "Formation energy: −3.795 eV per atom (−3.810).", "Volume: 12.70 Å³ per atom (12.72).", "Gap: 1.87 eV (1.90).", "Net moment: 4.00 μB per formula unit (4.00).", "Largest site moment: 3.09 μB (3.08).", "VASP's U acts within its atomic spheres, on other orbitals than our DFT code's, so the codes differ more than they would without a U. VASP's fitted energies for Cr and F were matched to our DFT code's results, so the formation energies agree partly by construction.", "The repeat ended in the magnetic order that it was started in.", "VASP can't search for the lowest filling of the d orbitals, so it was started from the one that our DFT code found, and kept that. Started from free atoms instead, it finds the same filling."], "run_times": {"this_calculation": ["The learned potential PET-OMat, finite-difference Hessian to precondition DFT's relaxation (11 atoms): 11 s on 4 vCPUs (AMD EPYC).", "VASP, r²SCAN+U relaxation (11 atoms, 320 k-points, spin-polarised, 2 steps): 9.4 min on 16 vCPUs (Intel Xeon).", "VASP, r²SCAN+U single point (11 atoms, 320 k-points, spin-polarised): 7.0 min on 16 vCPUs (AMD EPYC).", "VASP, r²SCAN+U single point with band energies (11 atoms, 320 k-points, bands at 176 k-points, spin-polarised): 15 min on 16 vCPUs (AMD EPYC).", "Together these used 8.5 vCPU-hours."]}}], "notes_on_the_results": {"notes": ["By their coarse meshes of k-points, the list's energies can be several meV off.", "The lowest orders that were compared lie within 1 meV per magnetic atom of each other, so in this method the crystal would order only below about 10 K, if at all, unless other pairs of spins couple more strongly.", "The lowest calculated mixture of competing phases rests on the fitted energy of Cr, with which that metal's compounds are usually off by 0.1 eV for each of its atoms, and seldom by over 0.3. Alloys and other metal-rich compounds of Cr are left out in r²SCAN+U, and one of them might lower the mixture.", "The magnetic order is undecided, since the lowest states are too close to rank with confidence. One of them has opposed spins and no net moment, and the values are for another.", "No state is clearly lower than this one, of those found from six collinear starts. The list's distances and energies, per Cr, are from rougher runs with fewer k-points, on the structure relaxed from parallel spins. With the full k-points, and relaxed only where that promised a gain, the best other state lies 0.1 meV per Cr lower. That is so slight that parallel spins are shown by convention. The gap depends on the order: in r²SCAN+U and on the same k-points, another state, with opposed spins and no net moment, has a gap that is 0.26 eV wider. The list leaves out further states, from +0.3 up.", "The electrons with a U may settle in several states, and this is the lowest that a search found in this cell."]}}